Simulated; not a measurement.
{"formula": "CaGeIrO6", "space_group": "P-31c", "property": "altermagnetism and spin splitting", "method": {"name": "r²SCAN", "program": "dft", "known_error": "Its classing of a given order agreed with a second analysis for all 137 antiferromagnets in our tests, so it is as sure as the calculated order and structure."}, "notes": ["These values belong to the calculated collinear order, which may well not be the real one, and another order would have others.", "The values leave out spin–orbit coupling.", "The remaining notes are on the crystal's structure and ground state.", "The magnetic orders were compared without spin–orbit coupling, which is strong on Ir, and can change which is lowest.", "r²SCAN can choose the wrong magnetic order, or give one to a crystal that really has none."], "caution": "The crystal's structure or ground state is in some doubt; see the notes after the results.", "structure": {"cell": {"a": 5.053, "c": 10.042}, "sites": [["Ca", "2b", 0, 0, 0], ["Ge", "2c", "1/3", "2/3", 0.25], ["Ir", "2d", "2/3", "1/3", 0.25], ["O", "12i", 0.0046, 0.3711, 0.1462]], "relaxed_in": "r²SCAN", "starting_structure": "a calculated one from the Alexandria database"}, "values": {"is_altermagnet": false, "largest_spin_moment_within_a_sphere_μB": 1.07}, "ground_state": {"method": "r²SCAN", "program": "dft", "energy_above_hull_meV_per_atom": 12, "magnetic_order": "antiferromagnetic", "kind_of_order_is_decided_in_this_method": false}, "notes_on_the_results": {"notes": ["In the calculated order, spins are opposed in 2/3 of the Ir–Ir pairs at 5.05 Å and in 1/3 at 5.81 Å. The real crystal's pattern can be another.", "It isn't an altermagnet, since a translation takes one spin's atoms to the other's, which makes the two spins' bands the same at every k-point. None of the orders that were searched is one.", "The remaining notes are on the crystal's structure and ground state.", "The magnetic order is undecided, since the states that were compared may fill their orbitals differently.", "Without a U, the gap in r²SCAN of a compound with moments on an open d shell can be several times too narrow."]}}